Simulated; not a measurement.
{"formula": "Cs2AgBiBr6", "space_group": "Fm-3m", "property": "the gap, split-off energies, and Rashba and valley splittings of an insulator", "method": {"name": "a study of the band edges with spin–orbit coupling, starting from the crystal as relaxed in r²SCAN+rVV10", "program": "dft", "settings": {"functional": "r2SCAN"}, "run_in": "r²SCAN with spin–orbit coupling", "as_run": ["The DFT code calculated the crystal again in r²SCAN with spin–orbit coupling, self-consistently and with no atom moved."], "in_general": "The DFT code finds the band edges self-consistently with spin–orbit coupling, on the ground state's structure. A Rashba or other linear coefficient is half the slope at which the spins' branches part, from where time reversal joins them. In r²SCAN, split-off energies lie typically 5% under the measurements in Carrier and Wei (arXiv:cond-mat/0403409). One giant Rashba splitting matches Sakano's photoemission (arXiv:1205.3005). The gaps are too narrow. The DFT code gives the levels and spins. Our own scripts take their differences and slopes, and take the crystal field out of a split-off energy by Hopfield's model."}, "notes": ["The DFT code calculated the crystal again in r²SCAN with spin–orbit coupling, self-consistently and with no atom moved.", "The crystal has an inversion, which with time reversal keeps every level twofold, so no band's spins are split."], "values": {"band_gap_with_spin–orbit_coupling_in_r²SCAN_in_eV": 1.33, "split-off_energy_of_the_valence_edge_in_r²SCAN_in_eV": null, "spin_splitting_at_the_valence_edge_in_r²SCAN_in_meV": 0, "linear_coefficient_of_the_valence_edge's_spin_splitting_in_r²SCAN_in_eV_Å": 0, "share_of_Rashba's_pattern_in_the_valence_edge's_spins_in_r²SCAN_in_%": 0, "share_of_the_valence_edge's_spins_on_one_axis_in_r²SCAN_in_%": null, "overall_share_of_the_valence_edge's_spins_on_one_axis_in_r²SCAN_in_%": null, "split-off_energy_of_the_conduction_edge_in_r²SCAN_in_eV": null, "spin_splitting_at_the_conduction_edge_in_r²SCAN_in_meV": 0, "linear_coefficient_of_the_conduction_edge's_spin_splitting_in_r²SCAN_in_eV_Å": 0, "share_of_Rashba's_pattern_in_the_conduction_edge's_spins_in_r²SCAN_in_%": 0, "share_of_the_conduction_edge's_spins_on_one_axis_in_r²SCAN_in_%": null, "overall_share_of_the_conduction_edge's_spins_on_one_axis_in_r²SCAN_in_%": null, "valley_splitting_of_the_valence_edge_in_r²SCAN_in_meV": 0}, "structure": {"cell": {"a": 11.236}, "sites": [["Cs", "8c", 0.25, 0.25, 0.25], ["Ag", "4a", 0, 0, 0], ["Bi", "4b", 0.5, 0.5, 0.5], ["Br", "24e", 0.2472, 0, 0]], "relaxed_in": "r²SCAN+rVV10", "starting_structure": "a calculated one from the Materials Project"}, "notes_on_the_results": {"notes": ["Band gap with the coupling: 1.33 eV, indirect, from X to L, against 1.61 eV without it.", "Without the coupling, the conduction edge at L has three levels within 2.30 eV. With it, the second pair of levels there lies 2.16 eV higher than the first, and the third 3.07 eV higher. The closest fit to one threefold level has a split-off energy of 1.54 eV. That doesn't count as a value, since levels so far apart may be unrelated, and fit by chance.", "Without the coupling, the valence edge isn't a threefold level that lies clear of the other bands, so it gets no split-off energy."]}, "run_times": {"this_calculation": ["r²SCAN single point, 2 runs (10 atoms): 5 s (3×3×3 k-mesh) and 10 s (5×5×5 k-mesh) on 4 vCPUs (Intel Xeon).", "r²SCAN single point with band energies, 5 runs (10 atoms, 3×3×3 k-mesh): from 11 s (bands at 11 k-points) to 17 s (bands at 22 k-points) on 4 vCPUs (Intel Xeon), summing to 67 s.", "r²SCAN+SOC single point with band energies (10 atoms, 3×3×3 k-mesh, with a search for the band edges over many further k-points): 1.8 min on 16 vCPUs (Intel Xeon).", "Together these used 34 vCPU-minutes."]}}